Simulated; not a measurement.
{"formula": "BaAc2TiN4", "space_group": "Cmcm", "property": "electric field gradients and quadrupole couplings", "method": {"name": "r²SCAN", "program": "dft", "known_error": "In our tests on 74 crystals, 83 quadrupole couplings of various elements lay typically 10% from the measured ones, and within 25% four times in five, though small ones can be far off."}, "notes": ["The gradients are for atoms at rest. Vzz is the tensor's principal value of largest size. A coupling is the size of eQVzz/h, for the isotope's tabulated quadrupole moment Q (Stone, IAEA, INDC(NDS)-0833, 2021). A site's number counts its element's sites in the structure's order.", "We haven't compared a gradient at Ac with measurement, so the known error doesn't cover it.", "The values leave out spin–orbit coupling.", "The remaining notes are on the crystal's structure and ground state.", "The gap in r²SCAN is typically 20 to 30% too narrow, by our tests.", "With spin–orbit coupling a gap in r²SCAN is usually too narrow, so it needn't be nearer the real one than the gap without."], "structure": {"cell": {"a": 3.765, "b": 13.101, "c": 12.866}, "sites": [["Ba", "4c", 0, 0.1065, 0.25], ["Ac", "8f", 0, 0.3704, 0.0407], ["Ti", "4c", 0, 0.8227, 0.25], ["N", "4a", 0, 0, 0], ["N", "4c", 0, 0.3901, 0.25], ["N", "8f", 0, 0.2613, 0.6325]], "relaxed_in": "r²SCAN", "starting_structure": "a calculated one from the Alexandria database"}, "values": {"sites": {"Ba": {"Vzz_1e21_V_per_m2": 7.72, "asymmetry": 0.49, "isotope": "137Ba", "quadrupole_coupling_size_MHz": 44.1, "highest_NQR_line_MHz": 22.9}, "Ac": {"Vzz_1e21_V_per_m2": -12.0, "asymmetry": 0.52}, "Ti": {"Vzz_1e21_V_per_m2": 4.14, "asymmetry": 0.12, "isotope": "49Ti", "quadrupole_coupling_size_MHz": 24.7, "highest_NQR_line_MHz": 5.29}, "N1": {"Vzz_1e21_V_per_m2": 5.5, "asymmetry": 0.04, "Vzz_axis": "at 88° to its shortest bond (to Ac)", "isotope": "14N", "quadrupole_coupling_size_MHz": 2.72, "highest_NQR_line_MHz": 2.06}, "N2": {"Vzz_1e21_V_per_m2": 1.93, "asymmetry": 0.47, "Vzz_axis": "along b", "isotope": "14N", "quadrupole_coupling_size_MHz": 0.955, "highest_NQR_line_MHz": 0.829}, "N3": {"Vzz_1e21_V_per_m2": -2.4, "asymmetry": 0.28, "Vzz_axis": "towards a neighbouring Ti", "isotope": "14N", "quadrupole_coupling_size_MHz": 1.19, "highest_NQR_line_MHz": 0.973}}}, "ground_state": {"method": "r²SCAN", "program": "dft", "energy_above_hull_meV_per_atom": 50, "magnetic_order": "none"}, "notes_on_the_results": {"notes": ["By Löwdin's projections, N1's p orbital along the axis of Vzz holds 1.24 electrons, and the two across it 1.41 each on average; N2's p orbital along the axis of Vzz holds 1.37 electrons, and the two across it 1.42 each on average; N3's p orbital along the axis of Vzz holds 1.38 electrons, and the two across it 1.36 each on average. These counts move charge from anions to cations, so they compare only between sites with like neighbours, and to about 0.03 electron. In our tests an imbalance of under 0.2 electron followed the gradient poorly."]}, "run_times": {"this_property": ["r²SCAN single point with electric field gradients (16 atoms, 180 k-points): 52 s on 4 vCPUs (Intel Xeon).", "r²SCAN single point (16 atoms, 180 k-points): 66 s on 4 vCPUs (Intel Xeon).", "Together these used 7.9 vCPU-minutes."]}}